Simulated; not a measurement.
{"formula": "BaMg2P2", "space_group": "P-3m1", "property": "large polarons", "method": {"name": "r²SCAN+rVV10, by Fröhlich's model and Feynman's solution of it, from the band masses, the Born charges and the vibrations at Γ, with the response to a field in r²SCAN", "program": "dft", "known_error": "In our tests on six simple semiconductors and halides, the electrons' coupling lay within 20% of the value that follows from measurements in five (listed by Devreese, arXiv:cond-mat/0004497) and was half of it in CuCl (whose measured phonon we took from memory), and holes, edges of d or f bands and compounds of Pb, Bi or Po weren't tested."}, "notes": ["Masses are in electron masses, at the polar phonons' energy from each band edge, and α is the Fröhlich coupling. The model leaves out short-range forces, which can trap a carrier whatever its α.", "The remaining notes are on the crystal's structure and ground state.", "The gap in r²SCAN+rVV10 is typically 20 to 30% too narrow, by our tests."], "caution": "Some of these results are doubtful; see the notes after them.", "values": {"electron_frohlich_coupling": 0.967, "electron_polaron_binding_meV": 35, "electron_polaron_mass_m_e": 0.51, "hole_frohlich_coupling": 1.11, "hole_polaron_binding_meV": 40, "hole_polaron_mass_m_e": 0.81, "mean_longitudinal_polar_phonon_meV": 35}, "structure": {"cell": {"a": 4.355, "c": 7.578}, "sites": [["Ba", "1a", 0, 0, 0], ["Mg", "2d", "1/3", "2/3", 0.3771], ["P", "2d", "1/3", "2/3", 0.7231]], "relaxed_in": "r²SCAN+rVV10", "starting_structure": "a calculated one from the Materials Project"}, "ground_state": {"method": "r²SCAN+rVV10", "program": "dft", "energy_above_hull_meV_per_atom": 0, "magnetic_order": "none"}, "notes_on_the_results": {"notes": ["ε∞ is 7.24 and ε₀ is 14.0, and 1/ε∞ − 1/ε₀, as a mean over directions, is 0.0666. The longitudinal polar modes that screen most lie between 15 and 46 meV. One mean stands for them only roughly.", "Electrons, at M: the conductivity mass is 0.41, and α uses ⟨√m⟩² = 0.52. Summed over the polar modes, α is 0.97, and with a mean phonon of 35 meV the length √(ħ/2mω) is 14.4 Å. The polaron is bound by 34.6 meV, and its mass is 0.51. With the band's anisotropy, the coupling is taken to add to the polaron's mass as α = 1.25 would in a round band. By direction and band, the masses run from about 0.18 to 1.4 or more, so one mass stands for them only roughly.", "Holes, at Γ: the conductivity mass is 0.65, and α uses ⟨√m⟩² = 0.68, over 3 bands. Summed over the polar modes, α is 1.11, and with a mean phonon of 35 meV the length √(ħ/2mω) is 12.6 Å. The polaron is bound by 39.6 meV, and its mass is 0.81. By direction and band, the masses run from about 0.17 to 2.2 or more, so one mass stands for them only roughly.", "With so narrow a calculated gap, ε∞ and a light band's mass can be far off, and the polarons' values with them."]}, "run_times": {"this_property": ["r²SCAN+rVV10 finite-difference Γ-point phonons with their ground state (5 atoms, 144 k-points): 25 s on 16 vCPUs (AMD EPYC).", "r²SCAN DFPT permittivity and Born charges with their ground state (5 atoms, 144 k-points, 600-point k-mesh for the field's response in a reduced basis): 57 s on 4 vCPUs (AMD EPYC).", "r²SCAN+rVV10 single point with band energies, 2 runs (5 atoms, 81 k-points): 4 s (bands at 56 k-points) and 6 s (bands at 98 k-points) on 4 vCPUs (AMD EPYC).", "Together these used 11 vCPU-minutes."]}}